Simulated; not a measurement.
{"formula": "Ti12Ga3Sb", "space_group": "Pmmm", "property": "magnetic ground state among collinear orders", "method": {"name": "r²SCAN", "program": "dft", "known_error": "On metals with no moment on V to Ni or in an f shell in our tests, it told rightly whether a magnet has a net moment or is an antiferromagnet in 4 of 7, gave moments to 7 of 18 that have no magnetic order, and made weak magnets' moments several times too large. Its competing phases and elements may have used any of our builds. Put on one zero, their energies agreed within 0.13 meV per atom in nine of ten, but about one magnetic run in fifty ended in another state."}, "notes": ["The moments are spins alone, and a site's is that within a sphere whose radius is about 0.4 of its atom's shortest bond.", "A label such as Ti3 counts that element's sites, in the structure's order.", "The values with spin–orbit coupling rest on a further run, with no atom moved and the spins started along c. All the others leave it out.", "r²SCAN can give a metal moments that are too large, or that the real one lacks, and can choose the wrong order."], "caution": "Some of these results are doubtful; see the notes after them.", "values": {"magnetic_order": "antiferromagnetic", "kind_of_order_is_decided_in_this_method": true, "net_moment_μB_per_formula_unit": 0.0, "site_moments_μB": {"Ti3": [0.29, -0.29], "Ti4": [0.73, -0.73], "Ti5": [0.61, -0.61], "Ga1": [0.05, -0.05]}, "with_spin_orbit": {"sizes_of_spin_moments_μB": {"Ti": {"from": 0.0, "to": 0.73}}}, "without_it_on_the_same_k_points": {"sizes_of_spin_moments_μB": {"Ti": {"from": 0.0, "to": 0.73}}}, "list_of_orders": [{"order": "the ground state's order (spins opposed in none of the Ti3–Ti3 pairs at 2.46 Å, all of the Ti3–Ti4 pairs at 2.52 Å, all of the Ti5–Ti5 pairs at 2.52 Å and all of the Ti4–Ti4 pairs at 2.70 Å)", "energy_meV_per_magnetic_atom": -8.2}, {"order": "spins opposed in all of the Ti3–Ti3 pairs at 2.46 Å, none of the Ti2–Ti2 pairs at 2.47 Å, none of the Ti3–Ti4 pairs at 2.52 Å, none of the Ti5–Ti5 pairs at 2.52 Å and none of the Ti4–Ti4 pairs at 2.70 Å", "energy_meV_per_magnetic_atom": -7.3}, {"order": "spins opposed in all of the Ti2–Ti2 pairs at 2.47 Å and none of the Ti5–Ti5 pairs at 2.52 Å", "energy_meV_per_magnetic_atom": -4.9}, {"order": "parallel spins (0.2 μB on Ti)", "energy_meV_per_magnetic_atom": 0}]}, "structure": {"cell": {"a": 5.103, "b": 5.121, "c": 10.216}, "sites": [["Ti", "2i", 0.251, 0, 0], ["Ti", "2j", 0.2424, 0, 0.5], ["Ti", "2r", 0, 0.5, 0.121], ["Ti", "2r", 0, 0.5, 0.3693], ["Ti", "4v", 0.5, 0.2498, 0.2436], ["Ga", "1f", 0.5, 0.5, 0], ["Ga", "2q", 0, 0, 0.2505], ["Sb", "1h", 0.5, 0.5, 0.5]], "relaxed_in": "r²SCAN", "starting_structure": "a calculated one from the Alexandria database"}, "ground_state": {"method": "r²SCAN", "program": "dft", "energy_above_hull_meV_per_atom": 14}, "notes_on_the_results": {"notes": ["By their coarse meshes of k-points, the list's energies can be several meV off.", "Spins are opposed in half of the Ti5–Ti5 pairs at 2.56 Å and in all of the Ti4–Ti4 pairs at 2.67 Å.", "This is the lowest state found from 50 collinear starts. The list's distances and energies, per magnetic atom, are from rougher runs with fewer k-points, on the structure relaxed from parallel spins. With the two compared states relaxed and with the full k-points, this state lies 11.7 meV per magnetic atom below parallel spins. The list leaves out further states, from −4.8 up. The atoms that count as magnetic here are half of the Ti."]}}